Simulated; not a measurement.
{"formula": "InS", "space_group": "C2/m", "property": "spin–orbit splittings at the band edges", "method": {"name": "r²SCAN with spin–orbit coupling", "program": "dft", "known_error": "In our tests on 11 semiconductors with no atom heavier than tellurium, r²SCAN's split-off energies were typically 5% under the measured ones (in Carrier and Wei, arXiv:cond-mat/0403409), while its gaps are usually too narrow, and its spin splittings have had only one test against measurement (Sakano et al., arXiv:1205.3005)."}, "notes": ["The bands, and so the gap, were made self-consistent with spin–orbit coupling, with no atom moved.", "The crystal has an inversion, which with time reversal keeps every level twofold, so no band's spins are split.", "Coordinates of k are in the reciprocal axes of the conventional cell.", "The remaining notes are on the crystal's structure and ground state.", "The gap in r²SCAN+rVV10 is typically 20 to 30% too narrow, by our tests."], "values": {"r²SCAN_gap_without_the_coupling_eV": 1.41, "r²SCAN_gap_with_the_coupling_eV": 1.41, "valence_top_at": "near k = (0.52, 0, −0.35)", "conduction_bottom_at": "near k = (0.78, 0, −0.02)", "valence_spin_splitting_meV": 0, "valence_spin_splitting_coefficient_α_eV_Å": 0, "conduction_spin_splitting_meV": 0, "conduction_spin_splitting_coefficient_α_eV_Å": 0}, "measured": ["Measured on InS (orthorhombic, Pnnm): band gap 2.07 eV (4.2 K).", "Measured on InS (Pnnm): band gap 1.9 eV (single crystal, 300 K, optical measurements).", "Measured on InS (orthorhombic, Pnnm): band gap 1.9 eV."], "structure": {"cell": {"a": 11.594, "b": 3.958, "c": 4.374, "beta": 110.69}, "sites": [["In", "4i", 0.1166, 0, 0.4802], ["S", "4i", 0.3429, 0, 0.8474]], "relaxed_in": "r²SCAN+rVV10", "starting_structure": "a calculated one from the Alexandria database"}, "ground_state": {"method": "r²SCAN+rVV10", "program": "dft", "energy_above_hull_meV_per_atom": 11, "magnetic_order": "none"}, "notes_on_the_results": {"notes": ["Without the coupling, neither edge is a threefold level that lies clear of the other bands, so no split-off energy is given.", "The remaining notes are on the crystal's structure and ground state.", "The crystal lies 11 meV per atom above another structure of this formula, a measured one (COD 1540925) in space group Pnnm."]}, "run_times": {"this_property": ["r²SCAN single point, 2 runs (4 atoms): 2 s (120 k-points) and 3 s (392 k-points) on 4 vCPUs (AMD EPYC).", "r²SCAN single point with band energies, 3 runs (4 atoms, 120 k-points): from 2 s (bands at 24 k-points) to 11 s (bands at 166 k-points) on 4 vCPUs, summing to 15 s.", "r²SCAN+SOC single point with band energies (4 atoms, 120 k-points, with a search for the band edges): 29 s on 16 vCPUs (Intel Xeon).", "Together these used 9.1 vCPU-minutes."]}}